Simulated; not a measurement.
{"formula": "CdS", "space_group": "F-43m", "property": "relaxed structure and ground state", "method": {"name": "RPBE", "program": "dft", "in_general": "The crystal is relaxed with density functional theory in a plane-wave PAW code, using RPBE, a GGA functional, with spin. DFT starts from a learned potential's guess (PET-MAD or PET-OMat) where that lies near the starting structure, and from the starting structure too where the guess goes far. A few collinear magnetic orders are tried wherever a moment survives, and the relaxation keeps the starting symmetry unless such an order lowers it. All this is at 0 K, for perfectly ordered crystals, without zero-point energy, spin–orbit coupling, a Hubbard U or long-range dispersion forces."}, "structure": {"cell": {"a": 6.008}, "sites": [["Cd", "4a", 0, 0, 0], ["S", "4c", 0.25, 0.25, 0.25]], "relaxed_in": "RPBE", "starting_structure": "a measured one from the Crystallography Open Database", "before_relaxation": {"space_group": "F-43m", "cell": {"a": 5.81}, "sites": [["Cd", "4a", 0, 0, 0], ["S", "4c", 0.25, 0.25, 0.25]]}}, "values": {"volume_Å3_per_atom": 27.1, "density_g_per_cm3": 4.43, "formation_energy_eV_per_atom": -0.643, "band_gap_eV": 1.13, "least_direct_gap_eV": 1.13, "magnetic_order": "none"}, "measured": ["Measured at an unlisted temperature: a = 5.810 Å (Angewandte Chemie (German Edition) 46, 538, 1933; COD 1011251). Cells that old were often given in kX units, and so may be 0.2% too short. The relaxed volume is 10.6% larger."], "notes_on_the_results": {"notes": ["Relaxed CdS: space group F-43m, 2 atoms in the primitive cell, 27.10 Å³ per atom, 4.43 g/cm³", "Neighbours: Cd has 4 S at 2.60 Å [CdS₄ tetrahedron]. S has 4 Cd at 2.60 Å.", "Formation energy: −0.643 eV per atom, from hcp Cd (space group P6_3/mmc) and orthorhombic S₈ (space group Fddd).", "Magnetism: no moments survive from a start with parallel spins.", "Band gap (RPBE): 1.13 eV, direct, at Γ."]}, "run_times": {"this_calculation": ["RPBE single point, 2 runs (2 atoms): 3 s (6×6×6 k-mesh, spin-polarised) and 3 s (9×9×9 k-mesh) on 4 vCPUs (Intel Xeon).", "RPBE relaxation (2 atoms, 6×6×6 k-mesh, 6 steps): 7 s on 4 vCPUs (Intel Xeon).", "RPBE single point with band energies, 2 runs (2 atoms, 6×6×6 k-mesh): 1 s (bands at 2 k-points) and 3 s (bands at 45 k-points) on 4 vCPUs (Intel Xeon).", "Together these used 68 vCPU-seconds."]}}